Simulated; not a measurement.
{"material": "5 layers of MoS₂, stacked as AbA BcB CaC AbA BcB", "series": ["5 layers of MoS₂: the stacking changes", "MoS₂ in rhombohedral (ABC) stacking: the number of layers changes"], "method": "Plane-wave PAW DFT in VASP, with static nuclei and a dipole correction, for a free-standing stack. It's relaxed in r²SCAN+rVV10 at 380 eV and 12×12 k-points, and again in each of rev-vdW-DF2, optB86b-vdW and LDA, on that method's own lattice. The lattice is the lone layer's. HSE06-D3(BJ) gives single points on the r²SCAN+rVV10 structures, at 350 eV and 6×6 k-points. Levels are generalised Kohn–Sham ones, on the mesh and the lines of symmetry, or for HSE06 on its mesh and at the main method's edges and valleys. Spin–orbit coupling is left out unless it's named, and starts with spin were tried in r²SCAN+rVV10. Each layer's type of structure is assumed, and it may never have been made in that form. The stacking is chosen, and keeps its threefold symmetry. It needn't be the lowest. The FFT grids are set by hand, so that compared runs share them, and VASP warns wherever one is under its accurate size.", "definitions": "A stacking's letters are its planes' sites from the bottom, with capitals for the anions and a space between layers. Two layers are parallel if the sites run the same way from the first plane of each to its second. The binding energy is against the layers alone on the same lattice, per area of one interface, and a spacing is between the facing planes of atoms. The potential's step is the electrostatic potential in the vacuum above less that below, and so is positive where the dipole points up. An electron's vacuum level is that much higher below than above. The polarisation is the dipole per area, which is ε₀ times the step. The moved electrons are those that cross the middle of a gap as the layers are put together.", "known_errors": ["Against measurements, r²SCAN+rVV10's mean absolute error, as a share of their mean, is 16% for the steps of BN's and four dichalcogenides' parallel stacks of 2 to 6 layers (chiefly Wang et al., arXiv:2108.07659, and Cao et al., arXiv:2407.20303; 14 values, mostly too low; 18% in changes between like cases, with 13 of 16 the right way; mark met); 0.3% for hexagonal layers' lattice constants, against their bulk crystals' (11 values, mostly too high; 2.2% in changes between like cases, with 53 of 53 the right way; mark met); 1.6% for the distances between layers' middles, against their bulk crystals' (13 values, mostly too high; 3.4% in changes between like cases, with 67 of 67 the right way; mark met). The marks are our own, and were set beforehand.", "r²SCAN+rVV10's steps are 10% off measured ones in bilayers and 20% in thicker stacks, for BN and dichalcogenides. It puts MoS₂'s above those of WS₂, MoSe₂ and WSe₂, where the one study of all four puts it lowest.", "The LDA has no long-range dispersion. Its binding energies in an early sample of bilayers differ from r²SCAN+rVV10's by 34% (144 cases, mostly below, and 50% at worst).", "Band edges and gaps weren't checked against measurements. These methods' gaps, HSE06's included, are usually under a free layer's quasiparticle gap."], "layers": [{"layer": "MoS₂", "structure": "trigonal prismatic (H)", "r²SCAN+rVV10": {"own_lattice_constant_A": 3.171, "strain_percent": 0.0, "size_of_its_own_step_V": 0.0}}], "each_layer_against_the_one_below": ["parallel", "parallel", "parallel", "parallel"], "lattice_constant_A": {"r²SCAN+rVV10": 3.171, "rev-vdW-DF2": 3.163, "optB86b-vdW": 3.161, "LDA": 3.12}, "binding_energy_meV_per_A2": {"r²SCAN+rVV10": 22.13, "LDA": 12.6}, "spacings_from_the_bottom_A": {"r²SCAN+rVV10": [3.101, 3.093, 3.093, 3.102], "rev-vdW-DF2": [3.019, 3.018, 3.018, 3.019], "optB86b-vdW": [3.036, 3.034, 3.034, 3.036], "LDA": [2.889, 2.898, 2.898, 2.89]}, "potential's_step_mV": {"r²SCAN+rVV10": -223.6, "rev-vdW-DF2": -252.1, "optB86b-vdW": -238.2, "LDA": -333.2, "HSE06-D3(BJ)": -204.6}, "methods_agree_on_its_sign": "yes", "polarisation_pC_per_m": {"r²SCAN+rVV10": -1.98, "rev-vdW-DF2": -2.232, "optB86b-vdW": -2.109, "LDA": -2.95, "HSE06-D3(BJ)": -1.812}, "rise_of_the_mean_potential_at_the_atoms_from_each_layer_to_the_next_mV": {"r²SCAN+rVV10": [-46.9, -56.1, -56.7, -62.6], "rev-vdW-DF2": [-52.8, -63.0, -63.2, -71.2], "rev-vdW-DF2 with spin–orbit coupling": [-52.8, -62.9, -63.1, -71.2], "optB86b-vdW": [-50.4, -59.5, -59.7, -66.8], "LDA": [-68.8, -82.8, -82.3, -96.5], "HSE06": [-43.3, -51.4, -51.8, -57.0]}, "electrons_moved_up_across_each_gap_1e12_per_cm2": {"r²SCAN+rVV10": [1.68, 1.77, 1.77, 1.79]}, "gap_eV": {"r²SCAN+rVV10": 0.998, "rev-vdW-DF2": 0.896, "rev-vdW-DF2 with spin–orbit coupling": 0.867, "optB86b-vdW": 0.931, "LDA": 0.732, "HSE06": 1.418}, "valence_and_conduction_edges_against_the_vacuum_above_eV": {"r²SCAN+rVV10": [-5.605, -4.606], "rev-vdW-DF2": [-5.623, -4.727], "rev-vdW-DF2 with spin–orbit coupling": [-5.62, -4.753], "optB86b-vdW": [-5.59, -4.659], "LDA": [-5.536, -4.804], "HSE06": [-5.837, -4.419]}, "their_places": {"r²SCAN+rVV10": ["Γ, with 1%, 9%, 30%, 44% and 16% on the layers from the bottom", "K, with 100%, 0%, 0%, 0% and 0% on the layers from the bottom"], "rev-vdW-DF2 with spin–orbit coupling": ["Γ, with 1%, 7%, 28%, 47% and 18% on the layers from the bottom", "0.56 of the way from Γ to K, with 30%, 40%, 22%, 7% and 1% on the layers from the bottom"], "HSE06": ["Γ, with 1%, 10%, 32%, 42% and 14% on the layers from the bottom", "K, with 100%, 0%, 0%, 0% and 0% on the layers from the bottom"]}, "r²SCAN+rVV10_structure": {"cell_A": [[2.7463, -1.5856, 0.0], [2.7463, 1.5856, 0.0], [0.0, 0.0, 43.0]], "fractional_positions": {"S": "0.0000 0.0000 0.1747; 0.0000 0.0000 0.2472; 0.3333 0.3333 0.3194; 0.3333 0.3333 0.3918; 0.6667 0.6667 0.4638; 0.6667 0.6667 0.5362; 0.0000 0.0000 0.6082; 0.0000 0.0000 0.6807; 0.3333 0.3333 0.7528; 0.3333 0.3333 0.8253", "Mo": "0.3333 0.3333 0.2110; 0.6667 0.6667 0.3556; 0.0000 0.0000 0.5000; 0.3333 0.3333 0.6444; 0.6667 0.6667 0.7890"}}, "run_times": ["r²SCAN+rVV10 relaxation in VASP, 3 runs (3 atoms): 91 to 119 s each on 8 vCPUs (AMD EPYC).", "r²SCAN+rVV10 relaxation in VASP (15 atoms): 768 s on 16 vCPUs (AMD EPYC).", "r²SCAN+rVV10 single point and bands in VASP (15 atoms): 375 s on 32 vCPUs (AMD EPYC).", "rev-vdW-DF2 relaxation in VASP, 3 runs (3 to 15 atoms): 71 to 781 s each on 8 vCPUs (AMD EPYC).", "rev-vdW-DF2 single point and bands in VASP (15 atoms): 300 s on 16 vCPUs (AMD EPYC).", "rev-vdW-DF2 single point and bands with spin–orbit coupling in VASP (15 atoms): 1,003 s on 32 vCPUs (AMD EPYC).", "optB86b-vdW relaxation in VASP, 3 runs (3 to 15 atoms): 59 to 770 s each on 8 vCPUs (AMD EPYC).", "optB86b-vdW single point and bands in VASP (15 atoms): 288 s on 16 vCPUs (AMD EPYC).", "LDA relaxation in VASP, 3 runs (3 to 15 atoms): 29 to 590 s each on 8 vCPUs (AMD EPYC).", "LDA single point and bands in VASP (15 atoms): 278 s on 16 vCPUs (AMD EPYC).", "r²SCAN+rVV10 single points with spin in VASP (15 atoms): 1,176 s on 16 vCPUs (AMD EPYC).", "r²SCAN+rVV10 single points of the layers, together and alone, in VASP (15 atoms): 481 s on 16 vCPUs (AMD EPYC).", "HSE06-D3(BJ) single point in VASP (15 atoms): 2,339 s on 32 vCPUs (AMD EPYC)."]}